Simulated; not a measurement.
{"formula": "Sr4Mn3O10", "space_group": "Cmce", "property": "magnetic ground state among collinear orders", "method": {"name": "r²SCAN+U (U = 1.7 eV on Mn)", "program": "dft", "known_error": "On oxides and halides with a U in our tests, it told rightly whether a magnet has a net moment or is an antiferromagnet in 158 of 184, missed measured ordered moments by 0.3 μB on average, and gave an order to 10 of 11 that really have none. Its competing phases and elements may have used one too. Put on one zero, their energies agreed within 0.13 meV per atom in nine of ten, but about one magnetic run in fifty ended in another state."}, "notes": ["The moments are spins alone, and a site's is that within a sphere whose radius is about 0.4 of its atom's shortest bond.", "A label such as Mn1 counts that element's sites, in the structure's order.", "In our tests on oxides, the gap in r²SCAN with a U missed measured ones by 0.5 eV on average, and was about as often too wide as too narrow."], "caution": "Some of these results are doubtful; see the notes after them.", "values": {"magnetic_order": "antiferromagnetic", "kind_of_order_is_decided_in_this_method": true, "net_moment_μB_per_formula_unit": 0.0, "site_moments_μB": {"Mn1": [2.53, -2.53], "Mn2": [2.41, -2.41], "O2": [0.03, -0.03], "O3": [0.05, -0.05]}, "list_of_orders": [{"order": "spins opposed in all of the Mn1–Mn2 pairs at 2.53 Å, half of the Mn2–Mn2 pairs at 3.68 Å and half at 5.56 Å", "energy_meV_per_magnetic_atom": -17.7}, {"order": "spins opposed in all of the Mn1–Mn2 pairs at 2.53 Å, all of the Mn2–Mn2 pairs at 3.68 Å and all at 5.56 Å", "energy_meV_per_magnetic_atom": -17.5}, {"order": "the ground state's order (spins opposed in all of the Mn1–Mn2 pairs at 2.53 Å, all of the Mn2–Mn2 pairs at 3.68 Å and none at 5.56 Å)", "energy_meV_per_magnetic_atom": -17.4}, {"order": "parallel spins", "energy_meV_per_magnetic_atom": 0}]}, "structure": {"cell": {"a": 5.477, "b": 12.416, "c": 12.588}, "sites": [["Sr", "8f", 0, 0.0319, 0.358], ["Sr", "8f", 0, 0.2389, 0.1144], ["Mn", "4a", 0, 0, 0], ["Mn", "8f", 0, 0.1297, 0.8477], ["O", "8e", 0.25, 0.3825, 0.25], ["O", "8f", 0, 0.0364, 0.1461], ["O", "8f", 0, 0.2258, 0.3457], ["O", "16g", 0.2285, 0.1087, 0.9634]], "relaxed_in": "r²SCAN+U (U = 1.7 eV on Mn)", "starting_structure": "a measured one from the Crystallography Open Database"}, "ground_state": {"method": "r²SCAN+U", "program": "dft", "energy_above_hull_meV_per_atom": 4}, "notes_on_the_results": {"notes": ["By their coarse meshes of k-points, the list's energies can be several meV off.", "Spins are opposed in all of the Mn1–Mn2 pairs at 2.50 Å. The spins form alternating (001) layers, 1.9 to 2.5 Å apart. The pairs that O bridges at over 140° are Mn–O–Mn at 3.68 Å (171°), all opposed.", "This is the lowest state found from 20 collinear starts. The list's distances and energies, per Mn, are from rougher runs with fewer k-points, on the structure relaxed from parallel spins. With the two compared states relaxed and with the full k-points, this state lies 23 meV per Mn below parallel spins. The order that is lowest in the list has no final run to set against this one, so the pattern of the opposed spins is in doubt. In rougher runs, whose k-points may differ, another magnetic order has nearly the lowest one's energy, and a gap in r²SCAN+U that is about 0.5 eV narrower. The list leaves out further states, from −15.2 up."]}}